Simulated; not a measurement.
{"material": "amorphous La₀.₆Zr₀.₄O₁.₇ on GaN", "family": "amorphous insulators on GaN and silicon carbide", "design": {"channel": "GaN", "host": "La", "guest": "Zr", "share": 0.4, "nitrogen": 0}, "what": "band alignment of amorphous La₀.₆Zr₀.₄O₁.₇ on GaN(0001)", "method": "The line-up is the mean of 10 stacks in r²SCAN, and the insulator's edges are the median of 6 vibrating cells in dielectric-dependent PBE0. All were quenched with the learned potential PET-MAD. The channel's edges are HSE06's, with spin–orbit coupling. The code is our DFT code, but for the channel's lattice and spin–orbit shift and the permittivity, which are VASP's. The interfaces are abrupt, with no interlayer. A stack has a gap if r²SCAN gives it over 0.3 eV at its one k-point. The others are averaged in, and the barriers are unsound if they are the majority. The optical permittivity is from r²SCAN in VASP.", "check_against_measurements": {"summary": "Barriers for holes were compared with 18 photoemission values from three groups, mostly of simple oxides on GaN. A change of insulator within one group's values was 0.63 eV off, against 1.03 eV for predicting no change, but among the metal oxides alone it was hardly better than predicting no change. Barriers for electrons failed the same check (1.6 eV off, no better than no change), and oxynitrides, the interface's own dipole and the other properties are unchecked.", "properties": {"barrier for holes": {"bar": "missed, with an error in a change of 0.63 eV, where 0.5 was allowed and predicting no change gives 1.03", "least_change_taken_as_resolved": "0.65 eV"}}, "failed": {"barrier for electrons": "an error in a change of 1.63 eV, against a bar of 0.50 and 1.60 for predicting no change"}}, "known_limit": "Against 12 measured cases on GaN and SiC, ten of this method's conduction edges were within about 0.8 eV, as often high as low. MgO's was about 3 eV too low, and that of an oxide of Al and Ti 1.5 eV too high. So a change in the barrier for electrons between insulators was no better than predicting none.", "caveats": ["By our own rule, a cell is partly crystallised if its cations' strongest Bragg peak is over half a perfect crystal's. Glassy ones have 0.15 to 0.4 of it, and some lie between.", "The hybrid's gaps of these glasses can miss those of real films by about 2 eV either way. Silica's is 9.9 eV against a measured 8.9 (Afanas'ev and Stesmans, 2000), and MgO's barriers on GaN are 2.3 eV for holes and 0.1 for electrons, against a measured 1.2 and 2.8 (Supardan and colleagues, 2019)."], "against_photoemission": "This very pair wasn't compared. In the check's La₂O₃ on GaN, the barrier for holes is 0.97 eV below one group's measured value. This design may miss by another amount.", "percent_of_stacks_with_a_gap": 100.0, "channel_gap_ev": 3.154, "values": {"electron_barrier_ev": 1.711, "hole_barrier_ev": 0.683, "insulator_gap_ev": 5.548, "density_g_cm3": 5.717, "optical_permittivity": 4.247}, "standard_errors_of_sampling": {"electron_barrier_ev": 0.122, "hole_barrier_ev": 0.121, "insulator_gap_ev": 0.046, "density_g_cm3": 0.025, "optical_permittivity": 0.032}, "partly_crystallised_but_counted_with_the_rest": {"stacks": "2 of 10", "cells_of_the_glass": "0 of 6"}, "definitions": "The barrier for holes is the channel's valence edge less the insulator's, and that for electrons is the insulator's conduction edge less the channel's. By our own rule, the glass's valence edge passes over one filled level for every 20 anions, which in oxides usually puts it 0.2 to 0.7 eV under the highest, and with nitrogen can put it further. Its conduction edge passes over up to as many empty levels that are spread over fewer than ten atoms.", "run_times": ["r²SCAN and HSE06 on the channel's crystal in our DFT code (4 atoms): 11 s on 16 vCPUs (Intel Xeon).", "melt, quench and vibrations of the glass with PET-MAD, 6 runs (100 atoms): 2,197 to 2,716 s each on 4 vCPUs (AMD EPYC).", "r²SCAN relaxation of the glass in our DFT code, 6 runs (100 atoms): 167 to 1,066 s each on 16 vCPUs (AMD EPYC, Intel Xeon).", "levels of the glass in our DFT code, once with HSE06 and twice with dielectric-dependent PBE0, 6 runs (100 atoms): 274 to 711 s each on 16 vCPUs (AMD EPYC, Intel Xeon).", "melt and quench of the insulator on the channel with PET-MAD, 10 runs (277 atoms): 741 to 1,752 s each on 16 vCPUs (AMD EPYC, Intel Xeon).", "r²SCAN relaxation of the stack in our DFT code, 10 runs (367 atoms): 676 to 1,892 s each on 16 vCPUs (Intel Xeon)."]}